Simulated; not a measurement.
{"formula": "Hf2CN", "space_group": "R-3m", "property": "optical response and colour of a metal", "method": {"name": "r²SCAN", "program": "dft", "known_error": "In our tests on 21 metals, its reflectance near 633 nm missed the measured one by 4 percentage points in the median, but by 19 to 28 in copper, TiN and AuAl₂, and in an earlier test by 38 in VN."}, "notes": ["The spectrum is that of independent particles, without local fields or spin–orbit coupling. The free electrons' damping isn't calculated, but taken as 0.1 eV. The transitions between bands are smeared by 0.1 eV, and their lifetimes, which would smooth peaks and dips, are left out.", "A reflectance is a flat surface's at normal incidence, and the colour is that of its mirror reflection in daylight. They and ε are means over polarisations. The film is free-standing and has that mean ε, and the sunlight is AM1.5G. The sphere is far smaller than the wavelength, and a value for a range is a mean over photon energy. The dip is the lowest clear local minimum from 390 to 750 nm, and its place is only rough.", "The lowest plasmon is taken as the first energy at which ε₁ rises through zero with an ε₂ under 2, or under 5 if that zero is sharp. The strongest peak of energy loss can lie far higher. Over 8 eV ε₁ often grazes zero, so the plasmon can be many eV wide, and another zero could have counted. Its energy hasn't been tested against measurement."], "caution": "The crystal's structure or ground state is in some doubt; see the notes after the results.", "structure": {"cell": {"a": 3.242, "c": 15.892}, "sites": [["Hf", "6c", 0, 0, 0.2514], ["C", "3a", 0, 0, 0], ["N", "3b", 0, 0, 0.5]], "relaxed_in": "r²SCAN", "starting_structure": "a calculated one from the Materials Project"}, "values": {"unscreened_plasma_energy_of_free_electrons_eV": 6.94, "least_unscreened_plasma_energy_over_polarisations_eV": 6.65, "polarisation_of_plasmon_and_onset": "none, as they are those of the mean ε", "lowest_plasmon_eV": 22.17, "interband_onset_eV": null, "reflectance_percent": {"450 nm": 17, "550 nm": 29, "633 nm": 54, "650 nm": 58}, "permittivity_at_633_nm": {"ε1": -3.4, "ε2": 3.7}, "dip_in_reflectance": {"wavelength_nm": 470, "reflectance_percent": 16}, "interband_ε2": {"0.5 eV": 2.0, "0.75 eV": 0.74, "1 eV": 5.2, "1.25 eV": 2.5, "1.5 eV": 1.5, "2 eV": 3.0, "3 eV": 3.4, "5 eV": 6.8}, "plasmonic_quality_−ε1/ε2_at_633_nm": 0.93, "colour_CIELAB": {"L*": 64, "a*": 20, "b*": 26, "C*": 33}, "sunlight_absorbed_by_an_opaque_piece_percent": 37, "daylight_through_a_10_nm_film_percent": 70, "width_of_hyperbolic_range_eV": 0.0, "absorption_of_a_small_sphere_in_water_um2_per_um3": {"400 to 700 nm": 32, "700 to 1350 nm": 7.4}, "mean_interband_ε2_from_800_to_2500_nm": 2.4}, "ground_state": {"method": "r²SCAN", "program": "dft", "energy_above_hull_meV_per_atom": 9, "magnetic_order": "none"}, "notes_on_the_results": {"notes": ["The free electrons' plasma energy is 6.94 eV (7.1 across c and 6.6 along c). The mean ε₁ first rises through zero at 2.31 eV, but with an ε₂ of 3.2 that is too damped to count as a plasmon. With such a loss a zero counts only if its width is under a fifth of its energy, and this one's width is 0.75 eV. The lowest zero that is sharp, or has little loss, is the plasmon at 22.17 eV.", "Up to 8 eV, the mean ε₂ of the transitions between bands has local peaks of 5.2 at 1.0 eV and 9.0 at 6.5 eV. It is already over 1 at 0.3 eV, the lowest energy that is looked at, so no onset is given. A clear window, in which it stays under 1 just above the plasmon, is looked for only where the plasmon lies under 5 eV.", "At 633 nm, depending on the polarisation, it reflects 58% across c and 48% along c, a contrast of 10 points.", "Between 0.5 and 5 eV, a small sphere of it in water absorbs with its most prominent peak at 2.01 eV, where its cross-section for each volume is 59 μm² per μm³ and ε is −3.1 + 3.3i for the polarisation that absorbs most. The sphere's plasmon needs ε₁ near −3.5 and a small ε₂.", "The remaining notes are on the crystal's structure and ground state.", "The crystal lies 9 meV per atom above another structure of this formula, one from our own calculations in space group I4_1/amd."]}, "run_times": {"this_property": ["r²SCAN single point with independent-particle optics (4 atoms, 1,323 k-points, 27 empty bands): 7.5 min on 4 vCPUs (AMD EPYC)."]}}